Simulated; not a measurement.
{"formula": "In3AlAs4", "space_group": "P-43m", "property": "a dopant's or impurity's charge states, levels and formation energy", "of": {"defect": "Be on Al's site"}, "series": ["Guests on Al's site in In3AlAs4 (P-43m)", "Be on Al's site in different crystals"], "results": {"r²SCAN+rVV10": {"method": {"name": "r²SCAN+rVV10 supercell at one k-point, searched from several starting structures in PBEsol, corrected for its size, and set against HSE06's band edges, with the energies of the states that are stable or nearly so from a larger supercell of 96 atoms at four k-points", "program": "VASP 6.6.1 for the supercells and the alignment of the band edges, and our DFT code for the host's permittivities, gap in HSE06 and competing phases, with our own scripts for the search, the relaxations and the size correction", "known_error": "As it's run here, 23 levels of single acceptors were 0.20 eV from measured ones on average, or 48% of their mean depth, and mostly too deep. It gave no value for 1 more, which may be the harder ones. The tests of the method as it's run here weren't blind: the calculation, and our rules for which values count, were refined after results on those cases had been seen, though nothing was fitted to them. With earlier builds and no larger supercell, a blind test missed our pass mark on 15 acceptors, whose depths were 0.20 eV from measured ones on average (75% of the mean depth), and mostly too large. Formation energies were checked only for 8 interstitial 3d metals in Si, and were 0.43 eV (16%) from measured ones on average, and mostly too low.", "formation_energies": "They are VASP's, all raised by 0.02 eV, which is our DFT code's difference from it on single points at a charge of −1, each with its own elements. That is because VASP's PAW files here are lighter."}, "values": {"host_band_gap_in_HSE06_eV": 1.04, "stable_charges": [0, -1], "transition_levels": [{"charges": "0/-1", "rests_on": "a hydrogen-like model with r²SCAN's band mass", "above_valence_band_eV": 0.04, "below_conduction_band_eV": 0.99, "kind": "shallow acceptor"}], "formation_energy_with_fermi_level_at_valence_band_top_eV": {"0": 0.8, "-1": 0.84}, "formation_energy_with_fermi_level_in_mid_gap_eV": 0.32, "growth_for_these_energies": {"favours_the_defect": "most", "chemical_potentials_from_elements_at_0_K_eV": {"Be": -0.11, "Al": -0.92}, "in_equilibrium_with": ["the phases into which the crystal would decompose, in its place", "solid Be₃As₂ from our own calculations", "solid BeAs₂ (structure by analogy)", "solid AlAs from the Materials Project"]}}, "bader_charges": {"method": "Bader's partition of r²SCAN+rVV10's density in our DFT code, on VASP's structures and spins, in units of e. They are usually much smaller than formal charges.", "by_the_cell's_charge": {"−1": {"guest": 1.58, "atom_that_it_replaces": 2.08, "nearest_neighbours": [{"element": "As", "count": 4, "mean_charge": -1.05, "in_the_perfect_crystal": -1.15}]}}}, "second_code": {"method": "Our DFT code repeated the stable states in r²SCAN+rVV10 as single points on VASP's structures and spins, with its own PAW files and its own energies of the elements. It then searched each for a lower electronic state, with the spin free and the atoms held. The structures, the band edges, any change in a larger supercell and any hydrogen-like estimate are taken from the first calculation, so those aren't checked.", "formation_energy_from_the_elements_in_mid_gap": {"VASP_eV": 1.11, "dft_eV": 1.13, "difference_as_percent": 1.8}, "search_by_charge": {"−1": "It found no state more than 0.05 eV lower."}}}, "HSE06": {"method": {"name": "HSE06 supercell at one k-point, with the atoms relaxed from where r²SCAN+rVV10 left them after a search in PBEsol, and corrected for its size, with r²SCAN+rVV10's changes of energy in a larger supercell of 96 atoms at four k-points", "program": "Our DFT code, after the semilocal runs in VASP 6.6.1, with our own scripts for the search, the relaxations and the size correction", "known_error": "As it's run here, 22 levels of single acceptors were 0.12 eV from measured ones on average, or 29% of their mean depth. It gave no value for 2 more, which may be the harder ones. The tests of the method as it's run here weren't blind: the calculation, and our rules for which values count, were refined after results on those cases had been seen, though nothing was fitted to them."}, "values": {"host_band_gap_eV": 1.04, "stable_charges": [0, -1], "transition_levels": [{"charges": "0/-1", "rests_on": "a hydrogen-like model with r²SCAN's band mass", "above_valence_band_eV": 0.04, "below_conduction_band_eV": 0.99, "kind": "shallow acceptor"}]}}, "DD-RSH-CAM": {"method": {"name": "DD-RSH-CAM supercell at one k-point, with the atoms relaxed from where r²SCAN+rVV10 left them after a search in PBEsol, and corrected for its size, with r²SCAN+rVV10's changes of energy in a larger supercell of 96 atoms at four k-points", "program": "Our DFT code, after the semilocal runs in VASP 6.6.1, with our own scripts for the search, the relaxations and the size correction", "known_error": "As it's run here, 20 levels of single acceptors were 0.53 eV from measured ones on average, or 122% of their mean depth, and mostly too deep. We count that as a miss. It gave no value for 4 more, which may be the harder ones. The tests of the method as it's run here weren't blind: the calculation, and our rules for which values count, were refined after results on those cases had been seen, though nothing was fitted to them."}, "values": {"host_band_gap_eV": 1.15, "stable_charges": [0, -1], "transition_levels": [{"charges": "0/-1", "rests_on": "a hydrogen-like model with r²SCAN's band mass", "above_valence_band_eV": 0.04, "below_conduction_band_eV": 1.11, "kind": "shallow acceptor"}]}}}, "agreement": "The functionals r²SCAN+rVV10, HSE06 and DD-RSH-CAM agree that this defect can turn negative (an acceptor level), and that it is stable at a charge of 0 and −1. A level counts here however deep it is, and needn't dope the crystal. The one level that can be compared is (0/−1): r²SCAN+rVV10, HSE06 and DD-RSH-CAM make it shallow by the same hydrogen-like model, and differ by 1% of the gap. These results aren't independent: the hybrids start from r²SCAN+rVV10's structures and spins, or from each other's, and try no other charge, and r²SCAN+rVV10 takes HSE06's band edges.", "formation_energy_from_the_elements_in_mid_gap": {"about": "The guest comes from its element at 0 K, and any atom that it replaces returns to its own, so no compound limits their chemical potentials. The Fermi level is in the middle of HSE06's gap, and each method has its own lowest charge there. The elements have r²SCAN's structures and magnetic orders in each method, but for weak moments and moves worth under 0.05 eV, and any change that r²SCAN found in a larger supercell is added in each. Unless it's noted otherwise, the r²SCAN and rev-vdW-DF2 values are VASP's, shifted by our DFT code's difference from it on single points in r²SCAN. The HSE06 value comes from the same code and supercells as its levels, with no dispersion forces. The rev-vdW-DF2 value comes from single points in VASP on r²SCAN's structures and spins, at each charge within 0.5 eV of the lowest in r²SCAN. HSE06's and rev-vdW-DF2's formation energies haven't been checked against measurements.", "r²SCAN+rVV10": {"program": "VASP, shifted towards our DFT code", "charge": -1, "energy_eV": 1.13}, "HSE06": {"program": "our DFT code", "charge": -1, "energy_eV": 1.16, "by_charge_with_fermi_level_at_valence_band_top_eV": {"−1": 1.68}}, "rev-vdW-DF2": {"program": "VASP, shifted towards our DFT code", "charge": -1, "energy_eV": 0.9}, "agreement": {"on_the_sign": "they agree", "spread_eV": 0.26, "spread_as_percent_of_the_mean_size": 24}}, "explaining_quantities": {"about": "These are for the first supercell, and the charges that came out stable, except those whose energy is only an estimate. Each functional relaxes from the last one's structure, and stops once it's predicted to gain under 8 meV more (16 in r²SCAN, after its first step), so distances may be a few hundredths of an Å off its own minimum, or still the last one's. One k-point can split bonds that should be equal, by as much as 6% for a soft centre in a narrow gap, and so a splitting of that size doesn't show a real distortion. A guest's move off its site may be false too. Orbitals are Kohn–Sham ones at the supercell's one k-point, which misses the band edges, and count from that functional's own valence-band top with no correction for the cell's charge, so they aren't transition levels. The nearest atoms needn't all be bonded.", "host_band_edges_on_r²SCAN+rVV10's_structure_with_the_mean_potentials_aligned": {"r²SCAN+rVV10": {"valence_band_top_eV": 0.0, "conduction_band_bottom_eV": 0.74}, "HSE06": {"valence_band_top_eV": -0.17, "conduction_band_bottom_eV": 0.87}}, "host_static_permittivity_in_r²SCAN_principal_values": [13.6, 13.6, 13.6], "r²SCAN+rVV10": {"moments_and_shares": "within VASP's atomic spheres", "nearest_atoms_of_the_replaced_atom_Å": {"As": [2.48, 2.48, 2.48, 2.48]}, "by_charge": {"-1": {"no_atom_moved_in_this_functional": true, "nearest_atoms_Å": {"As": [2.3, 2.3, 2.3, 2.3]}, "guest_off_its_site_Å": 0.0, "largest_move_of_a_host_atom_Å": 0.18, "the_cell's_moment_μB": 0, "highest_filled_orbital": {"eV": -0.35, "percent_on_the_guest": 0}, "lowest_empty_orbital": {"eV": 2.13, "percent_on_the_guest": 2}}}}, "HSE06": {"moments_and_shares": "Hirshfeld's and Voronoi's, in our DFT code", "nearest_atoms_of_the_replaced_atom_Å": {"As": [2.48, 2.48, 2.48, 2.48]}, "by_charge": {"-1": {"no_atom_moved_in_this_functional": true, "nearest_atoms_Å": {"As": [2.3, 2.3, 2.3, 2.3]}, "guest_off_its_site_Å": 0.0, "largest_move_of_a_host_atom_Å": 0.18, "the_cell's_moment_μB": 0, "highest_filled_orbital": {"eV": -0.4, "percent_on_the_guest": 1}, "lowest_empty_orbital": {"eV": 2.49, "percent_on_the_guest": 2}}}}, "DD-RSH-CAM": {"moments_and_shares": "Hirshfeld's and Voronoi's, in our DFT code", "nearest_atoms_of_the_replaced_atom_Å": {"As": [2.48, 2.48, 2.48, 2.48]}, "by_charge": {"-1": {"no_atom_moved_in_this_functional": true, "nearest_atoms_Å": {"As": [2.3, 2.3, 2.3, 2.3]}, "guest_off_its_site_Å": 0.0, "largest_move_of_a_host_atom_Å": 0.18, "the_cell's_moment_μB": 0, "highest_filled_orbital": {"eV": -0.38, "percent_on_the_guest": 1}, "lowest_empty_orbital": {"eV": 2.53, "percent_on_the_guest": 2}}}}}, "structure": {"host": {"relaxed_in": "r²SCAN+rVV10", "relaxed_by": "our DFT code", "cell": {"a": 5.973}, "sites": [["In", "3c", 0, 0.5, 0.5], ["Al", "1a", 0, 0, 0], ["As", "4e", 0.2392, 0.2392, 0.2392]], "starting_structure": "an ordered model of a disordered alloy, made by putting other elements into a structure from the Materials Project or the Crystallography Open Database and relaxing it with the learned potential PET-OMat"}, "defect_in_r²SCAN+rVV10": {"supercell_vectors_Å": [[-5.973, -5.973, 5.973], [-5.973, 5.973, 5.973], [-5.973, 0.0, -11.945]], "the_16_nearest_atoms_from_the_guest_by_charge_Å": {"-1": [["As", -1.32, -1.33, 1.32], ["As", 1.33, 1.33, 1.33], ["As", -1.33, 1.33, -1.33], ["As", 1.33, -1.33, -1.33], ["In", 0.02, 2.94, 2.93], ["In", 2.94, 2.93, 0.02], ["In", -2.94, 2.93, -0.03], ["In", -0.02, 2.93, -2.94], ["In", 2.94, 0.03, 2.94], ["In", -2.94, 0.03, -2.94], ["In", -2.94, -0.04, 2.94], ["In", -0.04, -2.95, 2.94], ["In", -2.94, -2.95, 0.03], ["In", 2.94, -2.95, -0.05], ["In", 0.04, -2.95, -2.95], ["In", 2.94, -0.04, -2.95]]}}}, "notes": {"on all the methods": ["Charges from +1 to −1 were calculated, in a supercell of 48 atoms whose images lie 10.3 Å apart. There, at one mean-value k-point, away from Γ, VASP relaxed twelve defect structures with PBEsol, and then, with r²SCAN+rVV10, the best at each charge that the defect held. A relaxation stops, often at its first step in the second functional, once it is predicted to gain under 4 meV more in the first or 8 meV in the second (16 after its first step), and that gain is counted. One that runs out of steps may have up to 50 meV left. The size correction (after Kumagai and Oba) uses a static permittivity of 13.6. Of the structures in PBEsol, 4 began from random distortions, at a charge of −1. Where PBEsol left other forms near the best there, the lowest few were relaxed in r²SCAN+rVV10 too. That stage found no clearly lower state that is counted.", "At a charge of −1, it has 4 As at 2.30 Å, where Al had 4 As at 2.47 Å.", "Only the nearest neighbours are listed, so longer bonds may be left out.", "Every value leaves out spin–orbit coupling, which in r²SCAN+rVV10 narrows the host's gap by 0.10 eV (14%).", "The host was relaxed with its symmetry kept. On a coarser k-mesh that both codes took, VASP's gap with the supercell's PAW files differs from our DFT code's in HSE06 by −0.013 eV (−1.3%), and in DD-RSH-CAM by −0.074 eV (−6.4%). The conduction-band bottom is set by our DFT code's gap, so depths below it from VASP's cells would change by as much against VASP's own.", "DD-RSH-CAM's share of exact exchange comes from the electronic permittivity in r²SCAN, and wasn't made self-consistent. Fitted to the screening in the random-phase approximation on r²SCAN's bands, its inverse range is 1.17 Å⁻¹.", "The search can still miss a lower structure. In 91 settled defects of a random sample, twelve further random starting structures at each charge that they held lowered the least energy at some Fermi level by over 0.1 eV in 11, in r²SCAN's first supercell. The median of those falls was 0.4 eV (17% of the gap), and the largest 1.9 eV. Counting unstable charges too, 27 of 424 states fell by over 0.1 eV. This record's values include no such further random structures.", "To scale any error here, 0.1 eV is 9.6% of this crystal's gap in HSE06. The tests and other runs of ours that the methods' notes cite mostly used earlier builds of the programs."], "on r²SCAN+rVV10": ["Aligned by the mean electrostatic potential, HSE06's valence-band top lies 0.17 eV below r²SCAN+rVV10's, and its conduction-band bottom 0.13 eV above r²SCAN+rVV10's, whose gap is 0.74 eV with the supercell's settings. Unless it is said below, a deep level stays put while those edges move, so its depth changes by that edge's shift.", "With r²SCAN+rVV10, VASP also relaxed the states that are stable or nearly so in a larger supercell, of 96 atoms whose images lie 14.6 Å apart, and corrected them likewise. That changed their energies by −0.03 eV at −1. In that cell they and the perfect crystal were last relaxed with four k-points in place of one, which by itself changed their energies by up to 0.01 eV. The results include those changes, while the structures are the first cell's. Any other charge takes the change of the nearest one that was repeated. Counting from the valence-band top, the first cell alone gave (0/−1) shallow, about 0.043 eV from the valence-band top by a hydrogen-like model.", "The level (0/−1) is shallow: no deeper state of its hole was found by a search that began in PBEsol, and a hydrogen-like model with a calculated band mass of 0.59 free-electron masses binds it by roughly 0.043 eV.", "These energies put the crystal 8 meV per atom above its competing phases of other formulas, which is within the functional's error, so it is taken as level with them, which narrows the chemical potentials' range or fixes them.", "With the Fermi level less than 0.20 eV below the conduction-band bottom its energy is below zero, so it would form until it had pushed the Fermi level back.", "The chemical potentials rest on energies at 0 K in r²SCAN+rVV10, by our DFT code, of the elements, the host and any competing phases, each relaxed within its symmetry and searched for lower magnetic states in small cells. Those phases were picked from lists of known and predicted crystals by earlier calculations and learned potentials' estimates, so one may have been missed. Unmeasured cells that seem to be only the host with a little of the guest weren't counted.", "The potentials depend on a compound of which our lists have no measured structure. If it isn't really so stable, the defect would usually cost less."], "on HSE06": ["Our DFT code then relaxed the perfect cell and two of the defect's structures in HSE06, on the same lattice but without dispersion forces. The perfect cell's atoms hardly moved. The valence-band top and the gap of 1.04 eV are HSE06's by our DFT code for the crystal's own cell, whose atoms were relaxed likewise, but on a k-mesh and with its symmetry kept. That hardly changed the gap.", "At each structure's end our DFT code searched for a lower electronic state, with the net spin free. The atoms were held in that search, so it can miss a state that is lower only once they have moved. For the states that count it found none more than 0.03 eV lower.", "With r²SCAN+rVV10, VASP also relaxed the states that are stable or nearly so in a larger supercell, of 96 atoms whose images lie 14.6 Å apart, and corrected them likewise. That changed their energies by −0.03 eV at −1. In that cell they and the perfect crystal were last relaxed with four k-points in place of one, which by itself changed their energies by up to 0.01 eV. HSE06 wasn't run in that cell, and its energies at those charges are given the same changes. Any other charge takes the change of the nearest one that was repeated.", "As the Fermi level rises through the gap, the defect's charge goes from 0 to −1. (0/−1) is shallow: no deeper state of its hole was found, and a hydrogen-like model with a calculated band mass of 0.59 free-electron masses binds it by roughly 0.043 eV. No positive state was found to be stable in the gap.", "Counting from the valence-band top, the study from r²SCAN+rVV10's energies, in the same gap, has (0/−1) shallow, about 0.043 eV from the valence-band top by a hydrogen-like model.", "In HSE06 some of the charge is in a band at a charge of 0, so that state is left out.", "The defect's own relaxation in HSE06 gained 0.00 eV at −1.", "These further numbers aren't settled. A state at a charge of 0 isn't counted, since some of the charge is in a band. If it is counted, then by HSE06's own states, at 0 and −1, (0/−1) lies 0.21 eV inside the valence band. The energy of so spread a hole depends on the cell. At its one k-point, the perfect crystal's highest filled level lies 0.51 eV below the valence-band top, and the hole gains up to 0.10 eV by exchange with itself.", "A shallow level's depth isn't the hybrid's own, since the model takes the mass and permittivity that the study in r²SCAN used."], "on DD-RSH-CAM": ["Our DFT code then relaxed the perfect cell and two of the defect's structures in DD-RSH-CAM, on the same lattice but without dispersion forces. The perfect cell's atoms hardly moved. The valence-band top and the gap of 1.15 eV are DD-RSH-CAM's by our DFT code for the crystal's own cell, whose atoms were relaxed likewise, but on a k-mesh and with its symmetry kept. That hardly changed the gap. DD-RSH-CAM's share of exact exchange falls from 100% at short range to 9% at long range, which is the inverse of the crystal's electronic permittivity, and is half way between at 0.4 Å.", "At each structure's end our DFT code searched for a lower electronic state, with the net spin free. The atoms were held in that search, so it can miss a state that is lower only once they have moved. For the states that count it found none more than 0.03 eV lower.", "With r²SCAN+rVV10, VASP also relaxed the states that are stable or nearly so in a larger supercell, of 96 atoms whose images lie 14.6 Å apart, and corrected them likewise. That changed their energies by −0.03 eV at −1. In that cell they and the perfect crystal were last relaxed with four k-points in place of one, which by itself changed their energies by up to 0.01 eV. DD-RSH-CAM wasn't run in that cell, and its energies at those charges are given the same changes. Any other charge takes the change of the nearest one that was repeated.", "As the Fermi level rises through the gap, the defect's charge goes from 0 to −1. (0/−1) is shallow: no deeper state of its hole was found, and a hydrogen-like model with a calculated band mass of 0.59 free-electron masses binds it by roughly 0.043 eV. No positive state was found to be stable in the gap.", "Counting from the valence-band top, the study from r²SCAN+rVV10's energies, in HSE06's gap of 1.0 eV, has (0/−1) shallow, about 0.043 eV from the valence-band top by a hydrogen-like model.", "In DD-RSH-CAM some of the charge is in a band at a charge of 0, so that state is left out.", "The defect's own relaxation in DD-RSH-CAM gained 0.00 eV at −1.", "These further numbers aren't settled. A state at a charge of 0 isn't counted, since some of the charge is in a band. If it is counted, then by DD-RSH-CAM's own states, at 0 and −1, (0/−1) lies 0.13 eV inside the valence band. The energy of so spread a hole depends on the cell. At its one k-point, the perfect crystal's highest filled level lies 0.50 eV below the valence-band top, and the hole gains up to 0.16 eV by exchange with itself.", "A shallow level's depth isn't the hybrid's own, since the model takes the mass and permittivity that the study in r²SCAN used."]}, "run_times": ["HSE06 single point, with a search for lower states, in our DFT code (48 atoms): 138 s on 8 vCPUs (AMD EPYC).", "HSE06 relaxation, with a search for lower states, in our DFT code, 3 runs (48 atoms): 60 to 502 s each on 8 vCPUs (AMD EPYC, Intel Xeon).", "HSE06 band edges of the host in our DFT code (8 atoms): 7 s on 16 vCPUs (AMD EPYC).", "HSE06 relaxation of the host's own cell in our DFT code (8 atoms): 22 s on 8 vCPUs (Intel Xeon).", "HSE06 band edges of the host in our DFT code (8 atoms): 18 s on 8 vCPUs (AMD EPYC).", "DD-RSH-CAM single point, with a search for lower states, in our DFT code (48 atoms): 179 s on 8 vCPUs (AMD EPYC).", "DD-RSH-CAM relaxation, with a search for lower states, in our DFT code, 3 runs (48 atoms): 82 to 971 s each on 8 vCPUs (AMD EPYC, Intel Xeon).", "DD-RSH-CAM band edges of the host in our DFT code (8 atoms): 8 s on 16 vCPUs (AMD EPYC).", "DD-RSH-CAM relaxation of the host's own cell in our DFT code (8 atoms): 57 s on 8 vCPUs (Intel Xeon).", "DD-RSH-CAM band edges of the host in our DFT code (8 atoms): 63 s on 8 vCPUs (Intel Xeon).", "HSE06 single point of a reference in our DFT code, 2 runs (1 to 2 atoms): 11 to 12 s each on 8 vCPUs (AMD EPYC).", "r²SCAN+rVV10 single point, with a search for lower states, in our DFT code, 2 runs (48 atoms): 31 to 42 s each on 8 vCPUs (AMD EPYC).", "r²SCAN+rVV10 single point of a reference in our DFT code, 2 runs (1 to 2 atoms): 4 to 5 s each on 8 vCPUs (AMD EPYC, Intel Xeon)."]}